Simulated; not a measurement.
{"formula": "La3Ni8In", "space_group": "R3m", "property": "optical response and colour of a metal", "method": {"name": "r²SCAN", "program": "dft", "known_error": "In our tests on 21 metals, its reflectance near 633 nm missed the measured one by 4 percentage points in the median, but by 19 to 28 in copper, TiN and AuAl₂, and in an earlier test by 38 in VN."}, "notes": ["The spectrum is that of independent particles, without local fields or spin–orbit coupling. The free electrons' damping isn't calculated, but taken as 0.1 eV. The transitions between bands are smeared by 0.1 eV, and their lifetimes, which would smooth peaks and dips, are left out.", "A reflectance is a flat surface's at normal incidence, and the colour is that of its mirror reflection in daylight. They and ε are means over polarisations. The film is free-standing and has that mean ε, and the sunlight is AM1.5G. The sphere is far smaller than the wavelength, and a value for a range is a mean over photon energy.", "r²SCAN misplaces the f levels of La, so the transitions from or to them are unreliable.", "The lowest plasmon is taken as the first energy at which ε₁ rises through zero with an ε₂ under 2, or under 5 if that zero is sharp. The strongest peak of energy loss can lie far higher. Over 8 eV ε₁ often grazes zero, so the plasmon can be many eV wide, and another zero could have counted. Its energy hasn't been tested against measurement."], "structure": {"cell": {"a": 5.089, "c": 25.179}, "sites": [["La", "3a", 0, 0, 0], ["La", "3a", 0, 0, 0.1261], ["La", "3a", 0, 0, 0.5067], ["Ni", "3a", 0, 0, 0.3138], ["Ni", "3a", 0, 0, 0.8146], ["Ni", "9b", 0.1668, 0.8332, 0.9002], ["Ni", "9b", 0.1685, 0.8315, 0.3959], ["In", "3a", 0, 0, 0.6293]], "relaxed_in": "r²SCAN", "starting_structure": "a calculated one from the Alexandria database"}, "values": {"unscreened_plasma_energy_of_free_electrons_eV": 2.23, "least_unscreened_plasma_energy_over_polarisations_eV": 1.65, "polarisation_of_plasmon_and_onset": "across c", "lowest_plasmon_eV": 12.78, "interband_onset_eV": null, "reflectance_percent": {"450 nm": 52, "550 nm": 55, "633 nm": 56, "650 nm": 55}, "permittivity_at_633_nm": {"ε1": 2.8, "ε2": 26}, "interband_ε2": {"0.5 eV": 66, "0.75 eV": 45, "1 eV": 49, "1.25 eV": 40, "1.5 eV": 27, "2 eV": 26, "3 eV": 17, "5 eV": 9.7}, "colour_CIELAB": {"L*": 79, "a*": 1, "b*": 3, "C*": 3}, "sunlight_absorbed_by_an_opaque_piece_percent": 41, "daylight_through_a_10_nm_film_percent": 20, "width_of_hyperbolic_range_eV": 0.0, "absorption_of_a_small_sphere_in_water_um2_per_um3": {"400 to 700 nm": 13, "700 to 1350 nm": 4.4}, "mean_interband_ε2_from_800_to_2500_nm": 44}, "ground_state": {"method": "r²SCAN", "program": "dft", "energy_above_hull_meV_per_atom": 65, "magnetic_order": "none"}, "notes_on_the_results": {"notes": ["The free electrons' plasma energy is 2.23 eV (2.5 across c and 1.7 along c). The plasmon is given for light polarised across c, where the crystal conducts best. That polarisation's ε₁ first rises through zero at 0.63 eV, but with an ε₂ of 46 that is too damped to count as a plasmon. The lowest zero that is sharp, or has little loss, is the plasmon at 12.78 eV.", "For light polarised across c, the ε₂ of the transitions between bands is already over 1 at 0.3 eV, the lowest energy that is looked at, so no onset is given. A clear window, in which it stays under 1 just above the plasmon, is looked for only where the plasmon lies under 5 eV.", "The absorption of a small sphere of it in water has no strong, clear peak between 0.5 and 5 eV, but rises to 55 μm² per μm³ by 5 eV. The sphere's plasmon needs ε₁ near −3.5 and a small ε₂.", "From 0.3 eV, the lowest energy that is looked at, to 0.62 eV, ε₁ is negative for one polarisation and positive for another, and that is the widest of several such stretches. But to count as hyperbolic it has to be larger in size than ε₂ in both, and no such range is 0.05 eV wide. Within that stretch it comes nearest at 0.30 eV, where ε is −28 + 168i across c and 20 + 134i along c."]}, "run_times": {"this_property": ["r²SCAN single point with independent-particle optics (12 atoms, 392 k-points, 231 bands, k·p interpolation between the k-points): 8.3 min on 4 vCPUs (Intel Xeon)."]}}